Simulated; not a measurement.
{"formula": "CrRh5Ir2", "space_group": "I4/mmm", "property": "orbital make-up of the electronic states", "method": {"name": "r²SCAN, with Löwdin's projections of the states", "program": "our DFT code", "known_error": "In our tests on 61 crystals, our DFT code and VASP agreed within 0.05 eV on a centre and 1 point on a share nine times in ten, but another choice of orbitals often changes a share by 10 to 60% of itself, and typically moves a centre by 0.1 eV, or by 0.3 for an early metal's d and 0.7 for a metal's p."}, "notes": ["Our DFT code projects the states on free atoms' orbitals, made orthogonal by Löwdin's method, and our own script averages over energy, so counts and shares are approximate.", "A shell's centre is the mean energy of the middle 80% of its filled states, over all its element's atoms, and its marks are the means around their 10% and 90% points. Its count includes its share of the bonds, so a formally empty shell has one too.", "Energies are from the Fermi level, and states are counted down to −12 eV, or −17 for Cr 3d. A shell may have gaps between its marks, so its centre is a mean and needn't be a level. Weight in a distant band can pull a mark far out, and the centre too.", "Densities of states are of both spins, and are converged to about 5%, except beside narrow peaks and in dips. Those at the Fermi level are averaged over about 0.1 eV, so beside a steep edge they take in its tail.", "The rest of the states lies in shells that aren't named, such as most elements' outer s, or in no orbital, as between the atoms. Most metals' empty p shells aren't projected on, so their neighbours' counts and shares take in part of that weight.", "These states are calculated without spin–orbit coupling, which would split Ir 5d.", "The remaining notes are on the crystal's structure and ground state.", "r²SCAN puts the magnetic metals Cr, Fe and Co too low in energy beside many of their compounds, so one that has been made can seem unstable, most of all where that element is among its competing phases.", "r²SCAN can give a metal moments that are too large, or that the real one lacks, and can choose the wrong order."], "caution": "The crystal's structure or ground state is in some doubt; see the notes after the results.", "structure": {"cell": {"a": 3.797, "c": 15.289}, "sites": [["Cr", "2a", 0, 0, 0], ["Rh", "2b", 0, 0, 0.5], ["Rh", "8g", 0, 0.5, 0.1247], ["Ir", "4e", 0, 0, 0.2519]], "relaxed_in": "r²SCAN", "starting_structure": "a calculated one from the Alexandria database"}, "values": {"filled_shells": {"Cr 3d": {"electrons_per_atom": 4.9, "centre_eV": -2.22, "lower_mark_eV": -4.8, "upper_mark_eV": -0.5}, "Rh 4d": {"electrons_per_atom": 8.2, "centre_eV": -3.18, "lower_mark_eV": -5.6, "upper_mark_eV": -0.9}, "Ir 5d": {"electrons_per_atom": 7.8, "centre_eV": -3.72, "lower_mark_eV": -6.3, "upper_mark_eV": -0.8}}, "states_at_the_fermi_level_per_eV_per_atom": 0.95, "mean_states_per_eV_per_atom_in_ranges_from_the_fermi_level": {"−1.5 to 0 eV": 1.17, "−0.3 to 0 eV": 0.93, "0 to 0.3 eV": 1.09, "0 to 1.5 eV": 0.97}, "shares_at_the_fermi_level_percent": {"Rh 4d": 57, "Ir 5d": 26, "Cr 3d": 12, "the rest": 6}, "states_at_the_fermi_level_per_eV_per_atom_of_its_element": {"Cr 3d": 0.91, "Rh 4d": 0.86, "Ir 5d": 0.98}}, "ground_state": {"method": "r²SCAN", "program": "our DFT code", "energy_above_hull_meV_per_atom": 33, "magnetic_order": "ferromagnetic", "kind_of_order_is_decided_in_this_method": false}, "notes_on_the_results": {"notes": ["Within 1.5 eV of the Fermi level the density of states, per eV and atom and averaged over about 0.1 eV, is highest (1.49) at the lower end of that range. Within 1.5 eV of the Fermi level it is lowest (0.39) at the upper end of that range.", "The remaining notes are on the crystal's structure and ground state.", "The magnetic order is undecided, since the lowest states are too close to rank with confidence."]}, "run_times": {"this_property": ["Our DFT code, r²SCAN single point with density of states (8 atoms, 10×10×10 k-mesh, 18×18×18 k-mesh for the density of states, spin-polarised): 47 s on 16 vCPUs (AMD EPYC)."]}}